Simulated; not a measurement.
{"formula": "Rb2LiAlH6", "space_group": "P-3m1", "property": "relaxed structure and formation energy", "method": {"name": "r²SCAN", "program": "dft", "known_error": "On compounds other than oxides and halides in our tests, it missed measured formation enthalpies by 0.06 eV per atom and volumes by 1.6% on average. Its competing phases and elements may have used any of our builds. Put on one zero, their energies agreed within 0.13 meV per atom in nine of ten, but about one magnetic run in fifty ended in another state."}, "notes": ["A learned potential took the relaxation's first steps, and DFT finished it. No distortion of lower symmetry was looked for, except any that an order of spins or orbitals brings, so the crystal may be unstable against one.", "The hull is built from a list of measured and predicted phases of these elements, in the same method. Most of those were relaxed by a learned potential and then loosely by DFT, which in a few left the potential's cell as it was.", "The formation energy leaves out zero-point energy, which matters with so much hydrogen.", "The formation energy is relative to bcc Rb, bcc Li, fcc Al and H₂ molecules.", "Our list of phases has no other structure of this formula, so none was compared.", "The gap in r²SCAN is typically 20 to 30% too narrow, by our tests."], "values": {"formation_energy_eV_per_atom": -0.36, "energy_above_hull_meV_per_atom": 0, "cohesive_energy_eV_per_atom": 2.43, "band_gap_eV": 3.07, "gap_is_direct": false, "least_direct_gap_eV": 3.22, "density_g_per_cm3": 2.41, "volume_Å3_per_atom": 14.56, "magnetic_order": "none", "dimensions_of_bonding": 3, "is_polar": false, "nearest_neighbours_Å": {"Al–H": 1.76, "Li–H": 1.96, "Rb–H": 2.96}, "neighbours": {"Rb": "12 H (6 at 2.96, 3 at 3.03 and 3 at 3.27 Å) [distorted RbH₁₂ anticuboctahedron]", "Li": "6 H at 1.96 Å [LiH₆ octahedron, angles 77 to 103°]", "Al": "6 H at 1.76 Å [AlH₆ octahedron]", "H": "1 Al at 1.76 Å, 1 Li at 1.96 Å and 4 Rb (2 at 2.96, 1 at 3.03 and 1 at 3.27 Å)"}, "shortest_distances_of_other_pairs_Å": {"Li–Al": 2.44, "Rb–Al": 3.6, "Rb–Li": 3.61}, "lowest_mixture_of_other_formulas": [{"formula": "Rb2AlH5", "space_group": "P4/mmm", "share_of_atoms": 0.8, "formation_energy_eV_per_atom": -0.31, "structure_is_by_analogy": true}, {"formula": "LiH", "space_group": "Fm-3m", "share_of_atoms": 0.2, "formation_energy_eV_per_atom": -0.468, "structure_is_from": "the Materials Project"}], "energy_above_that_mixture_meV_per_atom": -19}, "structure": {"cell": {"a": 5.875, "c": 4.871}, "sites": [["Rb", "2d", "1/3", "2/3", 0.2517], ["Li", "1a", 0, 0, 0], ["Al", "1b", 0, 0, 0.5], ["H", "6i", 0.1377, 0.8623, 0.7194]], "relaxed_in": "r²SCAN", "before_relaxation": {"source": "a calculated one, made by putting other elements into a structure from the Materials Project or the Crystallography Open Database and relaxing it with the learned potential PET-OMat", "space_group": "P-3m1", "cell": {"a": 5.922, "c": 4.9}, "sites": [["Rb", "2d", "1/3", "2/3", 0.2563], ["Li", "1a", 0, 0, 0], ["Al", "1b", 0, 0, 0.5], ["H", "6i", 0.1375, 0.8625, 0.7197]]}}, "notes_on_the_results": {"notes": ["Through its 6 H, Li shares faces with 2 Al. Through its 6 H, Al shares faces with 2 Li. That count leaves out Rb.", "The relaxed crystal is itself among the listed phases, one built by analogy with a form of Rb₂LiCoH₆.", "No moments survive from a start with parallel spins.", "The band gap is indirect, from M to Γ. The least direct gap lies at Γ."]}, "run_times": {"relaxation_and_ground_state": ["r²SCAN single point, 2 runs (10 atoms): 6 s (80 k-points, spin-polarised) and 14 s (384 k-points) on 4 vCPUs (Intel Xeon).", "r²SCAN relaxation (10 atoms, 80 k-points, 6 steps): 9 s on 4 vCPUs (Intel Xeon Platinum 8488C).", "r²SCAN single point with band energies, 2 runs (10 atoms, 80 k-points): 4 s (bands at 9 k-points) and 8 s (bands at 68 k-points) on 4 vCPUs.", "Together these used 2.7 vCPU-minutes."]}}